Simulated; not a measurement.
{"formula": "SrLa2WO7", "space_group": "P2_1/c", "property": "vacancy", "of": {"defect": "O vacancy", "site": ["O", "4e", 0.2412, 0.1584, 0.7412], "charge": 0}, "method": {"name": "r²SCAN supercell, relaxed in a fixed cell", "program": "dft", "known_error": "In 25 pure metals the vacancy's energy was 0.3 eV from the measured one on average and up to 1.1 eV off, and O's in twelve oxides 0.8 eV and up to 1.9; no alloy or metallic compound was checked, and of magnetic compounds only two oxides, whose O vacancies were 0.3 and 0.9 eV too high."}, "notes": ["It is in a supercell of 88 atoms that repeats every 10.6 Å.", "In the compound the chemical potential of O is at most its element's, and wherever it is lower, the vacancy costs less by as much.", "Only the neutral defect was calculated, though in a crystal with a gap a charged one may cost less.", "An element's sites are numbered in the order in which the structure lists them.", "The values leave out spin–orbit coupling.", "The remaining notes are on the crystal's structure and ground state.", "In a wide-gap oxide of Ti, V, Nb, Ta, Mo or W, the gap in r²SCAN is typically 0 to 15% below the measured edge of absorption, by our tests."], "structure": {"cell": {"a": 8.849, "b": 5.786, "c": 12.675, "beta": 105.13}, "sites": [["Sr", "4e", 0.011, 0.0142, 0.365], ["La", "4e", 0.2991, 0.515, 0.4173], ["La", "4e", 0.4297, 0.014, 0.6306], ["W", "4e", 0.212, 0.0382, 0.1646], ["O", "4e", 0.0009, 0.5538, 0.3353], ["O", "4e", 0.1809, 0.2441, 0.0359], ["O", "4e", 0.1941, 0.7266, 0.5748], ["O", "4e", 0.2412, 0.1584, 0.7412], ["O", "4e", 0.259, 0.6139, 0.8022], ["O", "4e", 0.4359, 0.0533, 0.178], ["O", "4e", 0.4951, 0.2411, 0.4896]], "relaxed_in": "r²SCAN", "starting_structure": "a calculated one from the Materials Project"}, "values": {"formation_energy_with_its_atom_put_in_its_element_eV": 5.73, "the_same_with_no_atom_moved_eV": 6.21, "element_as": "O₂ molecules", "change_of_net_moment_muB": 0.0}, "ground_state": {"method": "r²SCAN", "program": "dft", "energy_above_hull_meV_per_atom": 0, "magnetic_order": "none"}, "notes_on_the_results": {"notes": ["Of the sites that DFT relaxed, the cheapest is O4.", "Relaxing moves the nearest atoms: 1 W by 0.05 Å outwards; 1 La by 0.04 Å outwards.", "The crystal's gap in r²SCAN is 3.48 eV, and the vacancy leaves 2.0 electrons in it, about 2.6 eV above the valence band.", "A learned potential (PET-OMat) gave DFT its first guesses, and found no other low minimum by pushing the atoms around this vacancy. From the undistorted crystal, DFT reached the same energy. Also relaxed: O6 from its first guess, 0.03 eV higher (its largest move is O's 0.34 Å and its highest filled level lies about 2.8 eV above the valence band); O2, 0.29 eV higher (its largest move is O's 0.37 Å and its highest filled level lies about 2.7 eV above the valence band); O5, 0.34 eV higher (its largest move is O's 0.33 Å and its highest filled level lies about 2.7 eV above the valence band); O7, 0.39 eV higher; O6 from a pushed guess, 0.47 eV higher; O1, 0.59 eV higher. A further site was relaxed only with that potential, which puts O3 higher, though it can misrank them."]}, "run_times": {"this_property": ["The learned potential PET-OMat, relaxations of a supercell with a vacancy (87 atoms, 7 defect positions): 3.9 min on 16 vCPUs (AMD EPYC).", "r²SCAN relaxation in a fixed cell, 20 runs (9 k-points): from 55 s (87 atoms, 7 steps) to 7.5 min (87 atoms, spin-polarised, 12 steps) on 16 vCPUs, summing to 66 min.", "r²SCAN single point, 42 runs: from 13 s (44 atoms, 18 k-points) to 8.1 min (87 atoms, 9 k-points, spin-polarised) on 16 vCPUs, summing to 2.0 h.", "Together these used 51 vCPU-hours.", "Its runs, timed or not, include those on the perfect crystal, but not any shared ones behind its element's energy."]}}